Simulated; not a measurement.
{"formula": "Na3PmAc2Te6", "space_group": "C2/m", "property": "refractive index and optical absorption", "method": {"name": "r²SCAN+rVV10 by independent particles, moved to HSE06's gap, without excitons, local fields, phonons or spin–orbit coupling", "program": "our DFT code", "known_error": "We have no test with 4f electrons held in the core, and in our tests on 54 other crystals with direct gaps over 1.2 eV, it missed the refractive index measured below the gap by 3% on average."}, "notes": ["If p, d or f levels of Te form a band edge, spin–orbit coupling mixes them, which can brighten a weak or forbidden transition, though not one that parity forbids. The 4f electrons of Pm are held in the core, so every transition from or to them is missing, and the real crystal can absorb light below these onsets.", "The onsets share the error of HSE06's gap. In our tests on six semiconductors with 4f electrons in the core, HSE06's gap was narrower than the measured one, mostly an edge of absorption, by 0.35 eV on average and by up to 0.6.", "Coordinates of k are in the reciprocal axes of the conventional cell.", "The remaining notes are on the crystal's structure and ground state.", "Pm is calculated as trivalent, with its 4f electrons held in the core, so their moment and levels are left out. Its PAW file is pslibrary's, regenerated with an added f projector that was set by agreement with VASP.", "The gap in r²SCAN+rVV10 is typically 20 to 30% too narrow, by our tests.", "With spin–orbit coupling a gap in r²SCAN+rVV10 is usually too narrow, so it needn't be nearer the real one than the gap without.", "The ground state's values with spin–orbit coupling are our DFT code's without it, plus the changes that VASP finds in r²SCAN, since our DFT code can't add it with our PAW files that hold 4f electrons in the core."], "caution": "Some of these results are doubtful; see the notes after them.", "values": {"refractive_index_at_long_wavelengths": 2.53, "electronic_permittivity": 6.41, "refractive_index_at_589_nm": 2.82, "refractive_index_at_589_nm_by_polarisation": {"at 36° from c": 2.7, "at 47° from a": 2.88, "along b": 2.88}, "birefringence_at_long_wavelengths": 0.118, "birefringence_at_589_nm": 0.185, "abbe_number": null, "onset_of_direct_absorption_at_1_per_μm_eV": 2.77, "onset_above_band_gap_eV": 0.69, "onset_of_direct_absorption_at_10_per_μm_eV": 2.86, "direct_absorption_at_589_nm_per_μm": 0, "efficiency_of_an_ideal_solar_cell_0.5_μm_thick_by_direct_absorption_percent": 7.2}, "structure": {"cell": {"a": 20.059, "b": 4.662, "c": 9.195, "beta": 101.95}, "sites": [["Na", "2a", 0, 0, 0], ["Na", "4i", 0.3328, 0, 0.6666], ["Pm", "2c", 0, 0, 0.5], ["Ac", "4i", 0.3351, 0, 0.1708], ["Te", "4i", 0.162, 0, 0.5738], ["Te", "4i", 0.1655, 0, 0.0861], ["Te", "4i", 0.4974, 0, 0.7365]], "relaxed_in": "r²SCAN+rVV10", "starting_structure": "a calculated one from the Alexandria database"}, "ground_state": {"method": "r²SCAN+rVV10", "program": "our DFT code", "energy_above_hull_meV_per_atom": 7, "magnetic_order_without_4f_moments": "none"}, "notes_on_the_results": {"notes": ["Every transition is moved up by 0.34 eV, which makes the least direct gap 2.22 eV, as in HSE06. The band gap in HSE06 is 2.08 eV, and without phonons nothing is absorbed between the two.", "The transition across r²SCAN+rVV10's least direct gap, at a point near k = (0.42, 0, 0.06), is forbidden or nearly so: its Kane energy 2|p|²/m is under 0.01 eV. The first transition at that point whose mean Kane energy is 1 eV or more lies 0.71 eV higher.", "Direct absorption that is under 1 per μm, but can still matter in a thick piece, begins at the least direct gap of 2.22 eV.", "The polarisations' onsets lie close together: their spread, from where one reaches 1 per μm to where all do, is 0.07 eV.", "Up to 9 eV, the mean ε₂, smoothed by 0.1 eV, has peaks of 9.2 at 3.3 eV and 11 at 5.5 eV.", "The mean index rises by 0.3482 from 656 to 486 nm, for an Abbe number of 5.2, which doesn't count, since the crystal absorbs at or near those wavelengths.", "Sunlight (AM1.5G) offers 12.8 mA/cm² above the band gap of 2.08 eV, of which a film 500 nm thick on a mirror, with no reflection at its front, absorbs 4.5 by direct transitions. With only the radiative loss of a perfect absorber with that gap, a film's efficiency would be 7.2%.", "Spin–orbit coupling, which is left out, narrows the least direct gap by an estimated 0.21 eV, and may move the onsets by as much. The absorption at 589 nm could then be much stronger.", "The remaining notes are on the crystal's structure and ground state.", "The ground state's band edges weren't searched for again with spin–orbit coupling, so its gap with that may be too wide."]}, "run_times": {"this_property": ["Our DFT code, HSE06 single point with band energies (12 atoms, 25 k-points, bands at 8 k-points): 7.0 min on 32 vCPUs (Intel Xeon).", "Our DFT code, r²SCAN+rVV10 single point with independent-particle optics, 2 runs (12 atoms, 36 k-points): 90 s (1 k-point for the optics, 54 empty bands) and 29 min (101 empty bands, k·p interpolation between the k-points) on 4 vCPUs (Intel Xeon).", "Together these used 5.7 vCPU-hours."]}}